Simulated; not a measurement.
{"formula": "Na3PuV2Se6", "space_group": "C2/m", "property": "band gap", "method": {"name": "HSE06, without phonons or spin–orbit coupling", "program": "dft", "known_error": "We have no test on such magnets, and in our tests on four magnetic dioxides of actinides HSE06 missed the measured gap by 0.3 eV on average."}, "notes": ["The least direct gap is taken within one spin.", "HSE06 can open a false gap in a magnetic chalcogenide, pnictide or intermetallic compound of V, Cr, Fe, Co or Ni that is really a metal, or make a real gap far too wide: in one of our tests three times the measured one.", "HSE06 with spin–orbit coupling isn't set up here for magnets.", "Spin–orbit coupling, which is left out, splits a partly filled f shell, and may change this gap markedly.", "Coordinates of k are in the reciprocal axes of the conventional cell.", "The remaining notes are on the crystal's structure and ground state.", "A partly filled 5f shell has several states in r²SCAN, and a calculation can end in one that is up to 0.1 eV per atom above the lowest, with another gap and another ranking of the magnetic orders.", "r²SCAN puts the filled 5f levels of plutonium too high and the empty ones too low, so the real gap may be much wider than r²SCAN's.", "The ground state's two gaps alone don't show whether spin–orbit coupling has inverted the bands.", "r²SCAN can choose the wrong magnetic order, or give one to a crystal that really has none."], "caution": "Some of these results are doubtful; see the notes after them.", "structure": {"cell": {"a": 6.704, "b": 11.687, "c": 7.278, "beta": 108.22}, "sites": [["Na", "2a", 0, 0, 0], ["Na", "4g", 0, 0.3391, 0], ["Pu", "2d", 0, 0.5, 0.5], ["V", "4h", 0, 0.1663, 0.5], ["Se", "4i", 0.2161, 0, 0.7169], ["Se", "8j", 0.2496, 0.179, 0.2847]], "relaxed_in": "r²SCAN", "starting_structure": "a calculated one from the Alexandria database"}, "values": {"band_gap_eV": 1.02, "gap_type": "indirect", "valence_top_at": "Γ", "conduction_bottom_at": "zone-boundary point k = (0.5, 0.5, −0.5)", "least_direct_gap_eV": 1.1, "least_direct_gap_at": "zone-boundary point k = (0.5, 0.5, −0.5)", "band_gap_with_spin_orbit_eV": null}, "ground_state": {"method": "r²SCAN", "program": "dft", "energy_above_hull_meV_per_atom": 6, "band_gap_eV": 0.11, "band_gap_with_spin_orbit_eV": 0.14, "magnetic_order": "ferromagnetic"}, "notes_on_the_results": {"notes": ["Both edges belong to the majority spin.", "HSE06's state is the lower of two that were found with the d or f orbitals filled differently, by 40 meV per atom.", "The remaining notes are on the crystal's structure and ground state.", "The ground state's moments on plutonium are the spins alone, without the orbital moments that spin–orbit coupling brings. The real moments on plutonium, and their order, may be quite different, or they may vanish."]}, "run_times": {"this_property": ["HSE06 single point with band energies, 2 runs (12 atoms, 3×3×3 k-mesh, bands at 9 k-points, spin-polarised): 7.2 to 7.9 min each on 16 vCPUs (Intel Xeon).", "PBEsol+U single point, 4 runs (12 atoms, 12 k-points, spin-polarised): 19 s to 3.1 min each on 4 vCPUs (Intel Xeon), summing to 4.6 min.", "PBEsol+U search for the lowest filling of the orbitals (12 atoms, 12 k-points, spin-polarised, light settings): 3.0 min on 4 vCPUs (Intel Xeon).", "Together these used 4.5 vCPU-hours."]}}